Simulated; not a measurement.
{"formula": "NaCaB5O6(OH)6·5H2O", "space_group": "P-1", "property": "the elastic constants, and the bulk, shear and Young's moduli, in a hybrid", "method": {"name": "small strains in a hybrid, starting from the crystal as relaxed in HSEsol", "program": "dft", "run_in": "HSEsol", "as_run": ["The DFT code strained the relaxed crystal in HSEsol. Its stresses are corrected for a coarse k-mesh by runs of r²SCAN."], "by_quantity": ["bulk modulus: HSEsol, Hill's mean"], "in_general": "The crystal is strained slightly along each independent direction, in the hybrid that relaxed it and its own magnetic order. Each cell's atoms are relaxed on a coarse k-mesh, and r²SCAN's change of stress on a fine one corrects for that, except in a magnetic or correlated insulator, or where a strain nearly closes r²SCAN's gap. The moduli are Hill's means at 0 K. The DFT code relaxes the crystal and each strained cell's atoms, and gives the stresses. Our own scripts combine them and fit the constants."}, "notes": ["The DFT code strained the relaxed crystal in HSEsol. Its stresses are corrected for a coarse k-mesh by runs of r²SCAN."], "structure": {"cell": {"a": 6.549, "b": 8.65, "c": 12.648, "alpha": 104.95, "beta": 90.53, "gamma": 108.64}, "sites": [["Na", "2i", 0.2458, 0.4705, 0.0005], ["Ca", "2i", 0.3003, 0.1421, 0.5251], ["H", "2i", 0.0278, 0.7848, 0.5544], ["H", "2i", 0.0957, 0.5842, 0.8405], ["H", "2i", 0.0693, 0.0814, 0.7076], ["H", "2i", 0.1012, 0.0933, 0.9197], ["H", "2i", 0.1256, 0.1469, 0.1064], ["H", "2i", 0.1184, 0.4026, 0.3281], ["H", "2i", 0.1325, 0.8214, 0.819], ["H", "2i", 0.1767, 0.4301, 0.6301], ["H", "2i", 0.3021, 0.0737, 0.7288], ["H", "2i", 0.3425, 0.1879, 0.9728], ["H", "2i", 0.2894, 0.5836, 0.4914], ["H", "2i", 0.3228, 0.798, 0.0915], ["H", "2i", 0.3288, 0.792, 0.9634], ["H", "2i", 0.4247, 0.5341, 0.6449], ["H", "2i", 0.3925, 0.358, 0.801], ["H", "2i", 0.4943, 0.4463, 0.1815], ["B", "2i", 0.1022, 0.6481, 0.2282], ["B", "2i", 0.2197, 0.7642, 0.4282], ["B", "2i", 0.2072, 0.1886, 0.2739], ["B", "2i", 0.3302, 0.9477, 0.2984], ["B", "2i", 0.43, 0.8232, 0.7709], ["O", "2i", 0.003, 0.4842, 0.8617], ["O", "2i", 0.0589, 0.1156, 0.1708], ["O", "2i", 0.0731, 0.8392, 0.4952], ["O", "2i", 0.0916, 0.6256, 0.3311], ["O", "2i", 0.1409, 0.312, 0.3529], ["O", "2i", 0.191, 0.1841, 0.9816], ["O", "2i", 0.2116, 0.7972, 0.2085], ["O", "2i", 0.2035, 0.0598, 0.3282], ["O", "2i", 0.2243, 0.1462, 0.711], ["O", "2i", 0.245, 0.7626, 0.8192], ["O", "2i", 0.3137, 0.4345, 0.5988], ["O", "2i", 0.3424, 0.7018, 0.4926], ["O", "2i", 0.3784, 0.8983, 0.3939], ["O", "2i", 0.3926, 0.7676, 0.024], ["O", "2i", 0.4294, 0.2658, 0.2427], ["O", "2i", 0.4672, 0.969, 0.7426], ["O", "2i", 0.4803, 0.463, 0.8544]], "relaxed_in": "HSEsol", "starting_structure": "a measured one from the Crystallography Open Database"}, "values": {"bulk_modulus_in_GPa": 41, "shear_modulus_in_GPa": 21, "Young's_modulus_in_GPa": 53}, "notes_on_the_results": {"notes": ["Elastic constants in GPa (atoms relaxed under strains of about 1%, x along a and y in the plane of a and b): C₁₁ = 86.3, C₁₂ = 19.4, C₁₃ = 21.6, C₂₂ = 91.4, C₂₃ = 26.5, C₃₃ = 72.0, C₄₄ = 19.7, C₅₅ = 16.6, C₆₆ = 14.7, C₁₄ = 2.3, C₁₅ = −0.4, C₁₆ = 5.9, C₂₄ = −6.6, C₂₅ = 1.0, C₂₆ = 9.1, C₃₄ = −1.5, C₃₅ = −1.4, C₃₆ = 3.6, C₄₅ = 4.0, C₄₆ = −0.8, C₅₆ = −0.8.", "A polycrystal, by Hill's mean: bulk modulus 41.3 GPa, shear modulus 20.7 GPa, Young's modulus 53.3 GPa, Poisson's ratio 0.29.", "Held at HSEsol's lattice and not its own, and with its atoms relaxed, r²SCAN gives a bulk modulus of 47.0 GPa and a shear modulus of 19.7 GPa."]}, "run_times": {"this_calculation": ["r²SCAN relaxation in a fixed cell for the elastic constants, 13 runs (80 atoms, 30 k-points): from 52 s (8 steps) to 2.8 min (9 steps) on 16 vCPUs, summing to 21 min.", "HSEsol relaxation in a fixed cell for the elastic constants, 12 runs (80 atoms, 4 k-points): from 7.9 min (7 steps) to 24 min (16 steps) on 16 vCPUs, summing to 2.8 h.", "r²SCAN single point for the elastic constants, 12 runs (80 atoms, 4 k-points): 18 to 22 s each on 4 vCPUs (Intel Xeon), summing to 4.0 min.", "r²SCAN single point for the elastic constants, 12 runs (80 atoms, 30 k-points): 11 to 26 s each on 16 vCPUs, summing to 3.3 min.", "Together these used 52 vCPU-hours."]}}